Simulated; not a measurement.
{"formula": "HfTi7N8", "space_group": "Fm-3m", "property": "surface energy and work function", "of": {"face": "(1 1 0)", "terminations": ["Ti4N4, with HfTi3N4 at 1.51 Å beneath it as cut", "HfTi3N4, with Ti4N4 at 1.51 Å beneath it as cut"]}, "method": {"name": "r²SCAN on a slab", "program": "dft", "known_error": "In our r²SCAN tests, work functions were 0.2 eV too low on average and up to 0.7 (37 faces of 16 crystals), and five elements' mean surface energies within 21% of measurement; compounds' are untested."}, "notes": ["The surface stress is rough: in our test on one face of a metal, it went from 0.8 to 1.9 N/m with the mesh and the thickness.", "The slab's two sides differ, so its energy and stress are their means, and any pair of numbers is in the order of the terminations.", "The slab is bare and stoichiometric. A learned potential (PET-OMat) chose its cut and starting positions, from which r²SCAN relaxed it, with its middle held. A reconstruction may have been missed, and no other thickness was tried.", "The values leave out spin–orbit coupling."], "structure": {"cell": {"a": 8.554}, "sites": [["Hf", "4a", 0, 0, 0], ["Ti", "4b", 0.5, 0.5, 0.5], ["Ti", "24d", 0, 0.25, 0.25], ["N", "8c", 0.25, 0.25, 0.25], ["N", "24e", 0.254, 0, 0]], "relaxed_in": "r²SCAN", "starting_structure": "an ordered model of a disordered alloy, made by putting other elements into a structure from the Materials Project or the Crystallography Open Database and relaxing it with the learned potential PET-OMat", "slab": {"atoms": 64, "thickness_A": 12.1, "surface_cell": {"a": 6.05, "b": 8.55, "gamma": 90.0}}}, "values": {"mean_surface_energy_J_per_m2": 2.94, "work_function_eV": [3.04, 3.04], "mean_tensile_surface_stress_averaged_over_directions_N_per_m": 1.1, "outer_atoms_move_out_from_slab_middle_A": [{"N": -0.03, "Ti": -0.19}, {"Hf": -0.02, "Ti": -0.19, "N": -0.05}]}, "ground_state": {"method": "r²SCAN", "program": "dft", "energy_above_hull_meV_per_atom": 19, "magnetic_order": "none"}, "notes_on_the_results": {"notes": ["The cut breaks 34.8 Ti–Ti (3.02 Å), 27.1 Ti–N (2.10 to 2.14 Å), 11.6 Hf–Ti (3.02 Å) and 3.9 Hf–N (2.17 Å) bonds per nm², for the two new faces together.", "Another cut of this face gives 2.95 J/m²."]}, "run_times": {"this_property": ["The learned potential PET-OMat, first guess at the structure, which DFT may not use (16 atoms): 8 s on 4 vCPUs (AMD EPYC).", "The learned potential PET-OMat, screening and relaxations of candidate slabs, 4 runs: from 31 s (at most 112 atoms, 1 face) to 76 s (at most 112 atoms, 7 faces) on 16 vCPUs, summing to 3.6 min.", "r²SCAN relaxation in a fixed cell, 4 runs (cell with vacuum): from 29 s (48 atoms, 36 k-points, 5 steps) to 66 s (64 atoms, 30 k-points, 6 steps) on 16 vCPUs (AMD EPYC), summing to 3.5 min.", "r²SCAN single point, 4 runs (cell with vacuum): from 31 s to 93 s (both of those: 48 atoms, 81 k-points) on 16 vCPUs (AMD EPYC), summing to 4.2 min.", "r²SCAN single point, 3 runs (16 atoms): from 79 s (1,134 k-points) to 2.6 min (1,386 k-points) on 4 vCPUs (AMD EPYC), summing to 5.5 min.", "Together these used 3.4 vCPU-hours.", "These runs were for 4 cuts of its faces together."]}}